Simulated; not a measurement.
{"formula": "Hf2InC", "space_group": "P6_3/mmc", "property": "phonon-limited electrical resistivity", "method": {"name": "Harmonic phonons and their coupling to the electrons by linear response in r²SCAN, without spin–orbit coupling, and then the Boltzmann equation, whose result our own script scales to the converged plasma energy", "program": "dft", "known_error": "In our tests it gave 0.35 to 1.6 times the measured resistivities of 37 compounds, and typically 0.85 times."}, "notes": ["The mesh of phonons stands for a supercell 13 Å wide. The electrons' smearing of 0.4 eV, with which the phonons were calculated, can hide a weak charge-density wave. For the sums over the Fermi surface, the phonons and their coupling were interpolated onto a much denser mesh.", "The resistivity that is given without an axis is the inverse of the conductivity's mean over directions, the mean free path is a mean too, and the plasma energy a root mean square.", "The wire is a square one along the best of three directions at right angles, whose walls scatter every electron diffusely. Wires in other directions may differ: in our two tests on cubic metals, they gave up to 7% more in NiAl, and about twice as much in ReO₃.", "In our tests on 20 superconductors, λ in r²SCAN was typically 1.5 times the value inferred from experiment."], "caution": "Some of these results are doubtful; see the notes after them.", "structure": {"cell": {"a": 3.314, "c": 14.784}, "sites": [["Hf", "4f", "1/3", "2/3", 0.5824], ["In", "2c", "1/3", "2/3", 0.25], ["C", "2a", 0, 0, 0]], "relaxed_in": "r²SCAN", "starting_structure": "a calculated one from the Materials Project"}, "values": {"resistivity_300K_microohm_cm": 12, "resistivity_by_axis_300K_microohm_cm": {"a": 9.2, "c": 46}, "resistivity_rise_300K_percent_per_K": 0.38, "resistivity_77K_microohm_cm": 1.9, "resistivity_of_8nm_wire_along_best_of_three_axes_300K_microohm_cm": 19, "current_weighted_mean_free_path_300K_nm": 16, "drude_lifetime_300K_fs": 22, "electronic_thermal_conductivity_by_wiedemann_franz_300K_W_per_m_K": 59, "plasma_energy_eV": 4.2, "plasma_energy_by_axis_eV": {"a": 4.9, "c": 2.1}, "root_mean_square_fermi_speed_1e6_m_per_s": 0.71, "states_of_both_spins_at_fermi_level_per_eV_per_atom": 0.24, "electron_phonon_coupling_lambda": 0.17, "transport_electron_phonon_coupling": 0.2, "phonon_energy_below_which_half_of_the_transport_coupling_lies_meV": 16, "phonon_energy_below_which_half_of_the_resistivity_at_77K_lies_meV": 15}, "measured": ["Measured: resistivity 20 μΩ cm (polycrystal, 295 K).", "Measured: resistivity 55 μΩ cm (211 MAX phase, 300 K).", "Measured: resistivity 19 μΩ cm (300 K)."], "ground_state": {"method": "r²SCAN", "program": "dft", "energy_above_hull_meV_per_atom": 0, "magnetic_order": "none"}, "notes_on_the_results": {"notes": ["In μΩ cm, the resistivity is 1207 times the transport coupling, λ_tr, over the square of the plasma energy in eV, times 0.91 for how fully 300 K excites the phonons, and times 0.98 for the rest: the current favours the states that scatter least, and the bands change within kT of the Fermi level. The rise with temperature and the value at 77 K are by Ziman's formula, which at 77 K lay 10 to 80% above the full Boltzmann equation in our tests.", "The mean free path isn't scaled to the converged plasma energy, and its convergence with the mesh for the Fermi surface wasn't checked. With an eighth of the points on the mesh for the Fermi surface, the resistivity comes out within 1%, and the wire's differs by under 1%. The full mesh's density of states is within 3% of the converged one. The phonons' own mesh wasn't refined. At q = (0, 0, 0.5) and q = (0.5, 0, 0.5) in the reciprocal axes of the cell that is given, where a distortion would double the primitive cell, the phonons are merely interpolated, so an instability there could be missed."]}, "run_times": {"this_property": ["r²SCAN single point, 2 runs (8 atoms): 3 s (98 k-points) and 17 s (900 k-points) on 4 vCPUs (AMD EPYC).", "r²SCAN relaxation (8 atoms, 363 k-points, 4 steps): 13 s on 4 vCPUs (Intel Xeon 6975P-C).", "r²SCAN DFPT electron–phonon coupling with its ground state, Boltzmann resistivity and Eliashberg equations (8 atoms, 432 k-points, 16-point q-mesh, 3,456-point fine k- and q-mesh): 23 min on 60 vCPUs (Intel Xeon).", "Together these used 23 vCPU-hours."]}}